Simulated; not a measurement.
{"formula": "CuC5NH5Cl3", "space_group": "P-1", "property": "Bader charges", "method": {"name": "r²SCAN+rVV10, with Bader's analysis of the density", "program": "our DFT code", "known_error": "In our tests on over 100 crystals, our DFT code's and VASP's mean charges of an element differed by 0.01 e in the median, and by about 0.3 e at most, in perchlorates, where our DFT code's match a calculation with all the electrons."}, "notes": ["Sites are numbered by element in the order of the structure's list, and are given only where an element's atoms differ by 0.05 e or more.", "A Bader charge is not an oxidation state: in a salt it's usually smaller, and in an alloy it also counts how the atoms share the space.", "Our own script averages the atoms' charges, and gives any maximum of the density on a bond between two like atoms of a non-metal or metalloid to those atoms.", "The remaining notes are on the crystal's structure and ground state.", "r²SCAN binds monovalent Cu in halides too weakly against divalent Cu and the metal, by 0.3 to 0.5 eV for each Cu atom in our tests against measurement. So it makes the real CuCl, CuBr and CuI unstable, and halides with less Cu too stable.", "Without a U, the gap in r²SCAN+rVV10 of a compound with moments on an open d shell can be several times too narrow.", "r²SCAN+rVV10 can choose the wrong magnetic order, or give one to a crystal that really has none."], "values": {"mean_charges_e": {"N": -1.36, "H": 0.23, "Cu": 1.0, "C": 0.2, "Cl": -0.6}, "charges_of_unlike_sites_e": {"H1": 0.19, "H2": 0.52, "H3": 0.14, "H4": 0.18, "H5": 0.14, "C1": 0.5, "C2": 0.01, "C3": 0.5, "C4": -0.01, "C5": 0.01, "Cl1": -0.63, "Cl2": -0.56, "Cl3": -0.62}, "mean_basin_volumes_Å3": {"N": 12.7, "H": 4.4, "Cu": 11.4, "C": 10.1, "Cl": 27.9}}, "structure": {"cell": {"a": 3.804, "b": 9.935, "c": 10.592, "alpha": 114.39, "beta": 95.23, "gamma": 94.19}, "sites": [["N", "2i", 0.1382, 0.3123, 0.1811], ["H", "2i", 0.0453, 0.8666, 0.0082], ["H", "2i", 0.0369, 0.2547, 0.2343], ["H", "2i", 0.2108, 0.2559, 0.8549], ["H", "2i", 0.3313, 0.4932, 0.367], ["H", "2i", 0.4018, 0.3644, 0.7511], ["Cu", "2i", 0.3363, 0.9023, 0.589], ["C", "2i", 0.0997, 0.2442, 0.0413], ["C", "2i", 0.2432, 0.316, 0.9675], ["C", "2i", 0.3141, 0.4488, 0.2544], ["C", "2i", 0.4245, 0.46, 0.0387], ["C", "2i", 0.4596, 0.5257, 0.1852], ["Cl", "2i", 0.0965, 0.2898, 0.473], ["Cl", "2i", 0.2656, 0.8904, 0.3652], ["Cl", "2i", 0.4044, 0.9459, 0.815]], "relaxed_in": "r²SCAN+rVV10", "starting_structure": "a measured one from the Crystallography Open Database"}, "ground_state": {"method": "r²SCAN+rVV10", "program": "our DFT code", "energy_above_hull_meV_per_atom": 156, "magnetic_order": "antiferromagnetic"}, "run_times": {"this_property": ["Our DFT code, r²SCAN+rVV10 single point with Bader charges (30 atoms, 144 k-points, spin-polarised): 1.8 min on 16 vCPUs (AMD EPYC)."]}}